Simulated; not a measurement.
{"formula": "Co6Ge5", "space_group": "C2/m", "property": "electric field gradients and quadrupole couplings", "method": {"name": "r²SCAN", "program": "dft", "known_error": "In our tests on 74 crystals, none a known magnet or with a U, 83 quadrupole couplings lay typically 10% from the measured ones, but small ones can be far off, and in four salts with nearly degenerate d orbitals Fe's Mössbauer splittings were mostly 1.6 to 3 times too large."}, "notes": ["The gradients are for atoms at rest. Vzz is the tensor's principal value of largest size. A coupling is the size of eQVzz/h, for the isotope's tabulated quadrupole moment Q (Stone, IAEA, INDC(NDS)-0833, 2021). A site's number counts its element's sites in the structure's order.", "The gradients are those of the magnetic state, whose order, uneven filling of the orbitals or slight distortion can give a site a gradient or an asymmetry that the structure's symmetry forbids. Where it makes a site's atoms differ, the largest is given. An NQR line leaves out the hyperfine field of that order, which would split it.", "The remaining notes are on the crystal's structure and ground state.", "r²SCAN puts the magnetic metals Cr, Fe and Co too low in energy beside many of their compounds, so one that has been made can seem unstable, most of all where that element is among its competing phases.", "r²SCAN can give a metal moments that are too large, or that the real one lacks, and can choose the wrong order."], "caution": "Some of these results are doubtful; see the notes after them.", "values": {"sites": {"Co1": {"Vzz_1e21_V_per_m2": 2.03, "asymmetry": 0.83, "Vzz_axis": "at 51° to its shortest bond (to Ge)", "isotope": "59Co", "quadrupole_coupling_size_MHz": 20.6, "highest_NQR_line_MHz": 4.1}, "Co2": {"Vzz_1e21_V_per_m2": -2.13, "asymmetry": 0.64, "Vzz_axis": "at 53° to its shortest bond (to Ge)", "isotope": "59Co", "quadrupole_coupling_size_MHz": 21.7, "highest_NQR_line_MHz": 4.44}, "Co3": {"Vzz_1e21_V_per_m2": 2.73, "asymmetry": 0.66, "Vzz_axis": "at 87° to its shortest bond (to Co)", "isotope": "59Co", "quadrupole_coupling_size_MHz": 27.7, "highest_NQR_line_MHz": 5.67}, "Co4": {"Vzz_1e21_V_per_m2": -1.77, "asymmetry": 0.67, "Vzz_axis": "towards a neighbouring Ge", "isotope": "59Co", "quadrupole_coupling_size_MHz": 18.0, "highest_NQR_line_MHz": 3.67}, "Co5": {"Vzz_1e21_V_per_m2": 2.38, "asymmetry": 0.81, "Vzz_axis": "at 82° to its shortest bond (to Ge)", "isotope": "59Co", "quadrupole_coupling_size_MHz": 24.2, "highest_NQR_line_MHz": 4.82}, "Ge1": {"Vzz_1e21_V_per_m2": -14.6, "asymmetry": 0.49, "isotope": "73Ge", "quadrupole_coupling_size_MHz": 69.3, "highest_NQR_line_MHz": 11.3}, "Ge2": {"Vzz_1e21_V_per_m2": -10.9, "asymmetry": 0.56, "isotope": "73Ge", "quadrupole_coupling_size_MHz": 51.9, "highest_NQR_line_MHz": 8.42}, "Ge3": {"Vzz_1e21_V_per_m2": 2.79, "asymmetry": 0.58, "isotope": "73Ge", "quadrupole_coupling_size_MHz": 13.2, "highest_NQR_line_MHz": 2.14}, "Ge4": {"Vzz_1e21_V_per_m2": 11.5, "asymmetry": 0.81, "isotope": "73Ge", "quadrupole_coupling_size_MHz": 54.3, "highest_NQR_line_MHz": 8.56}}}, "structure": {"cell": {"a": 9.895, "b": 7.57, "c": 7.645, "beta": 109.32}, "sites": [["Co", "4e", 0.25, 0.25, 0], ["Co", "4g", 0, 0.2456, 0], ["Co", "4i", 0.1155, 0, 0.5016], ["Co", "4i", 0.4291, 0, 0.2245], ["Co", "8j", 0.2064, 0.2501, 0.3247], ["Ge", "4i", 0.1542, 0, 0.1118], ["Ge", "4i", 0.3484, 0, 0.8822], ["Ge", "4i", 0.3552, 0, 0.4997], ["Ge", "8j", 0.053, 0.1977, 0.7184]], "relaxed_in": "r²SCAN", "starting_structure": "a guess, made by putting other elements into another crystal's structure, and relaxing or resizing it with learned potentials"}, "ground_state": {"method": "r²SCAN", "program": "dft", "energy_above_hull_meV_per_atom": 83, "magnetic_order": "ferrimagnetic", "kind_of_order_is_decided_in_this_method": false}, "notes_on_the_results": {"notes": ["By Löwdin's projections, Co2's d orbitals hold 8.03 electrons, and dxy + dx²−y² − (dxz + dyz)/2 − dz² is +0.04, with z along the axis of Vzz; Co3's d orbitals hold 7.88 electrons, and dxy + dx²−y² − (dxz + dyz)/2 − dz² is −0.02, with z along the axis of Vzz; Co5's d orbitals hold 7.94 electrons, and dxy + dx²−y² − (dxz + dyz)/2 − dz² is −0.02, with z along the axis of Vzz. These counts move charge from anions to cations, so they compare only between sites with like neighbours, and to about 0.03 electron. A positive imbalance makes Vzz more positive, but uneven p orbitals, which aren't counted, often outweigh it.", "At Ge1, Ge2, Ge3 and Ge4, a coarser mesh of k-points may change the gradient by up to a quarter, or by 0.04 × 10²¹ V/m² where it is small.", "Where the asymmetry is near 1, Vzz's sign and axis say little.", "The remaining notes are on the crystal's structure and ground state.", "The magnetic order is undecided, since the lowest states are too close to rank with confidence."]}, "run_times": {"this_property": ["r²SCAN single point with electric field gradients, 2 runs (22 atoms, spin-polarised): 3.8 min (384 k-points) and 5.6 min (700 k-points) on 16 vCPUs (AMD EPYC).", "r²SCAN single point (22 atoms, 384 k-points, spin-polarised): 3.7 min on 16 vCPUs (AMD EPYC).", "Together these used 3.5 vCPU-hours."]}}